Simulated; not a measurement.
{"formula": "MoMnIr6", "space_group": "P4/mmm", "property": "magnetic moments under pressure", "method": {"name": "r²SCAN, from cells of slightly less and more volume with the shape and atoms relaxed, at 0 K", "program": "dft", "known_error": "In our tests of r²SCAN on three strongly magnetic metals, the net moment's fall with pressure was within 12% of the measured one in two of them, but three times too small in YFe₂, and in 29 crystals whose d ln m/d ln V was 1 or more, another meta-GGA found no magnetic order in half, and typically differed by a factor of two in the rest."}, "notes": ["The values leave out spin–orbit coupling.", "The remaining notes are on the crystal's structure and ground state.", "r²SCAN can give a metal moments that are too large, or that the real one lacks, and can choose the wrong order."], "structure": {"cell": {"a": 5.439, "c": 3.845}, "sites": [["Mo", "1a", 0, 0, 0], ["Mn", "1c", 0.5, 0.5, 0], ["Ir", "2f", 0, 0.5, 0], ["Ir", "4k", 0.2479, 0.2479, 0.5]], "relaxed_in": "r²SCAN", "starting_structure": "a calculated one from the Alexandria database"}, "values": {"log_moment_slope_with_log_volume": 0.72, "hydrostatic_bulk_modulus_GPa": 322}, "ground_state": {"method": "r²SCAN", "program": "dft", "energy_above_hull_meV_per_atom": 0, "magnetic_order": "ferromagnetic"}, "notes_on_the_results": {"notes": ["With 2% less and more volume (steps of 0.02 in ln V), and the shape and atoms relaxed, in the same magnetic order, the pressure changes by +6.76 and −6.10 GPa, which is a bulk modulus of 322 GPa. Each 1% of volume changes a by 0.34% and c by 0.32%.", "The integral of the spin density's size, which is 0.59 μB per atom, changes by −1.47% when squeezed and by +1.40% when stretched, so d ln m/d ln V is 0.72. The net moment changes by −0.042 and +0.045 μB per formula unit."]}, "run_times": {"this_property": ["r²SCAN relaxation in a fixed cell, 5 runs (8 atoms, 784 k-points, spin-polarised): from 16 s (1 step) to 30 s (3 steps) on 16 vCPUs (Intel Xeon), summing to 1.8 min."]}}